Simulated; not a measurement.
{"formula": "Na2Ga2As3", "space_group": "P2_1/c", "property": "Bader charges", "method": {"name": "r²SCAN, with Bader's analysis of the density", "program": "our DFT code", "known_error": "In our tests on over 100 crystals, our DFT code's and VASP's mean charges of an element differed by 0.01 e in the median, and by about 0.3 e at most, in perchlorates, where our DFT code's match a calculation with all the electrons."}, "notes": ["Sites are numbered by element in the order of the structure's list, and are given only where an element's atoms differ by 0.05 e or more.", "A Bader charge is not an oxidation state: in a salt it's usually smaller, and in an alloy it also counts how the atoms share the space.", "Our own script averages the atoms' charges, and gives any maximum of the density on a bond between two like atoms of a non-metal or metalloid to those atoms.", "The remaining notes are on the crystal's structure and ground state.", "The gap in r²SCAN is typically 20 to 30% too narrow, by our tests."], "structure": {"cell": {"a": 13.189, "b": 6.716, "c": 14.389, "beta": 89.73}, "sites": [["Na", "4e", 0.0657, 0.0882, 0.0906], ["Na", "4e", 0.1526, 0.5789, 0.0218], ["Na", "4e", 0.3593, 0.0482, 0.0109], ["Na", "4e", 0.4146, 0.5429, 0.1102], ["Ga", "4e", 0.087, 0.7367, 0.2591], ["Ga", "4e", 0.1826, 0.2173, 0.3392], ["Ga", "4e", 0.3127, 0.7378, 0.3307], ["Ga", "4e", 0.4098, 0.2098, 0.2713], ["As", "4e", 0.0206, 0.0301, 0.3441], ["As", "4e", 0.16, 0.5549, 0.3974], ["As", "4e", 0.2476, 0.6645, 0.6731], ["As", "4e", 0.2503, 0.2049, 0.1788], ["As", "4e", 0.3397, 0.0497, 0.4147], ["As", "4e", 0.4685, 0.5341, 0.3306]], "relaxed_in": "r²SCAN", "starting_structure": "a measured one from the Crystallography Open Database"}, "values": {"mean_charges_e": {"Na": 0.84, "Ga": 0.65, "As": -0.99}, "charges_of_unlike_sites_e": {"Ga1": 0.62, "Ga2": 0.68, "Ga3": 0.67, "Ga4": 0.63, "As1": -1.01, "As2": -1.14, "As3": -0.84, "As4": -0.79, "As5": -1.15, "As6": -1.03}, "mean_basin_volumes_Å3": {"Na": 10.5, "Ga": 16.7, "As": 35.0}}, "ground_state": {"method": "r²SCAN", "program": "our DFT code", "energy_above_hull_meV_per_atom": 0, "magnetic_order": "none"}, "run_times": {"this_property": ["Our DFT code, r²SCAN single point with Bader charges (56 atoms, 36 k-points): 87 s on 16 vCPUs (Intel Xeon)."]}}